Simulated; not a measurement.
{"series": "Core levels after adsorption of aniline on fluorinated crystalline oxides", "what_changes": "the oxide", "about": "These values are gathered from the members' own records, and the series may have further members that aren't given here. A pair of members is compared in the methods that have both. The methods disagree on it if two put it in opposite orders, each by more than any stated margin, and it's otherwise too close to tell if one is within that margin. Signs are counted likewise. A percentage is null where the mean size is within the margin. Agreement between methods doesn't show that they're right.", "quantities": [{"quantity": "N 1s binding energy from the clean face's vacuum level, in eV", "methods_and_checks": ["Plane-wave PAW DFT in VASP 6.6.1, as the difference of total energies with and without a core hole, corrected on a surface for the hole's periodic images. Each functional takes the same structure, which r²SCAN+rVV10 in our DFT code relaxed, mostly from a learned potential's proposal. Each element's binding energies are tied to one measured line, so the functionals' agreement on their size shows little, and it's their changes between members that test them. The runs have a frozen core, and on our test molecules r²SCAN's 2p shifts of Al, Si, P and S were on average 6 to 7% larger than all-electron PySCF's, by up to 0.6 eV, and some metals' were off by as large a share or more. A small shift whose initial- and final-state parts nearly cancel can be off by a larger one. A member with unlike atoms of an element gives the sort that its note names. Unless the quantity names an element, that atom can be of another element from one member to the next, as the one that binds comes first. Outside metals each face has its own zero, its vacuum level, so a change of binding energy between faces includes that of their potentials, and spectra wouldn't show it as it stands. Members can differ in their site and coverage, and their own records have the known errors."], "members": [{"member": "fluorinated wurtzite ZnO(10-10), with 11.9 F per nm²", "note": "1s of N in aniline, bonded to 2 H and C, and to Zn of the surface; its sort is unchecked against measurements", "r²SCAN": 407.13, "HSE06": 407.26, "PBEsol": 407.03}, {"member": "fluorinated monoclinic HfO₂(-111), with 18.3 F per nm²", "note": "1s of N in aniline, bonded to 2 H and C, and to Hf of the surface; its sort is unchecked against measurements", "r²SCAN": 406.84, "HSE06": 406.99, "PBEsol": 406.73}], "agreement": {"margin": 0.1, "all methods": {"on_each_member's_sign": {"agree": 2, "disagree": 0}, "on_each_pair's_order": {"agree": 1, "disagree": 0}}, "HSE06 against r²SCAN": {"on_each_member's_sign": {"agree": 2, "disagree": 0}, "on_each_pair's_order": {"agree": 1, "disagree": 0}, "mean_difference": 0.14, "mean_absolute_difference_as_percent_of_the_mean_size": 0.0, "mean_absolute_difference_in_changes_between_members_as_percent_of_their_mean_size": 6.9}, "PBEsol against r²SCAN": {"on_each_member's_sign": {"agree": 2, "disagree": 0}, "on_each_pair's_order": {"agree": 1, "disagree": 0}, "mean_difference": -0.105, "mean_absolute_difference_as_percent_of_the_mean_size": 0.0, "mean_absolute_difference_in_changes_between_members_as_percent_of_their_mean_size": 3.4}}}, {"quantity": "shift from free aniline's N bonded to 2 H and C, in eV", "methods_and_checks": ["Plane-wave PAW DFT in VASP 6.6.1, as the difference of total energies with and without a core hole, corrected on a surface for the hole's periodic images. Each functional takes the same structure, which r²SCAN+rVV10 in our DFT code relaxed, mostly from a learned potential's proposal. Each element's binding energies are tied to one measured line, so the functionals' agreement on their size shows little, and it's their changes between members that test them. The runs have a frozen core, and on our test molecules r²SCAN's 2p shifts of Al, Si, P and S were on average 6 to 7% larger than all-electron PySCF's, by up to 0.6 eV, and some metals' were off by as large a share or more. A small shift whose initial- and final-state parts nearly cancel can be off by a larger one. A member with unlike atoms of an element gives the sort that its note names. Unless the quantity names an element, that atom can be of another element from one member to the next, as the one that binds comes first. Outside metals each face has its own zero, its vacuum level, so a change of binding energy between faces includes that of their potentials, and spectra wouldn't show it as it stands. Members can differ in their site and coverage, and their own records have the known errors."], "members": [{"member": "fluorinated wurtzite ZnO(10-10), with 11.9 F per nm²", "note": "1s of N in aniline, bonded to 2 H and C, and to Zn of the surface; counted from free aniline's N bonded to 2 H and C; its sort is unchecked against measurements", "r²SCAN": 1.84, "HSE06": 1.99, "PBEsol": 1.72}, {"member": "fluorinated monoclinic HfO₂(-111), with 18.3 F per nm²", "note": "1s of N in aniline, bonded to 2 H and C, and to Hf of the surface; counted from free aniline's N bonded to 2 H and C; its sort is unchecked against measurements", "r²SCAN": 1.56, "HSE06": 1.71, "PBEsol": 1.42}], "agreement": {"margin": 0.1, "all methods": {"on_each_member's_sign": {"agree": 2, "disagree": 0}, "on_each_pair's_order": {"agree": 1, "disagree": 0}}, "HSE06 against r²SCAN": {"on_each_member's_sign": {"agree": 2, "disagree": 0}, "on_each_pair's_order": {"agree": 1, "disagree": 0}, "mean_difference": 0.15, "mean_absolute_difference_as_percent_of_the_mean_size": 8.8, "mean_absolute_difference_in_changes_between_members_as_percent_of_their_mean_size": 0.0}, "PBEsol against r²SCAN": {"on_each_member's_sign": {"agree": 2, "disagree": 0}, "on_each_pair's_order": {"agree": 1, "disagree": 0}, "mean_difference": -0.13, "mean_absolute_difference_as_percent_of_the_mean_size": 7.6, "mean_absolute_difference_in_changes_between_members_as_percent_of_their_mean_size": 7.1}}}, {"quantity": "C 1s binding energy from the clean face's vacuum level, in eV", "methods_and_checks": ["Plane-wave PAW DFT in VASP 6.6.1, as the difference of total energies with and without a core hole, corrected on a surface for the hole's periodic images. Each functional takes the same structure, which r²SCAN+rVV10 in our DFT code relaxed, mostly from a learned potential's proposal. Each element's binding energies are tied to one measured line, so the functionals' agreement on their size shows little, and it's their changes between members that test them. The runs have a frozen core, and on our test molecules r²SCAN's 2p shifts of Al, Si, P and S were on average 6 to 7% larger than all-electron PySCF's, by up to 0.6 eV, and some metals' were off by as large a share or more. A small shift whose initial- and final-state parts nearly cancel can be off by a larger one. A member with unlike atoms of an element gives the sort that its note names. Unless the quantity names an element, that atom can be of another element from one member to the next, as the one that binds comes first. Outside metals each face has its own zero, its vacuum level, so a change of binding energy between faces includes that of their potentials, and spectra wouldn't show it as it stands. Members can differ in their site and coverage, and their own records have the known errors."], "members": [{"member": "fluorinated wurtzite ZnO(10-10), with 11.9 F per nm²", "note": "1s of C in aniline, bonded to 2 C and N; its sort is unchecked against measurements", "r²SCAN": 292.21, "HSE06": 292.37, "PBEsol": 292.15}, {"member": "fluorinated monoclinic HfO₂(-111), with 18.3 F per nm²", "note": "1s of C in aniline, bonded to 2 C and N; its sort is unchecked against measurements", "r²SCAN": 292.14, "HSE06": 292.25, "PBEsol": 292.12}], "agreement": {"margin": 0.1, "all methods": {"on_each_member's_sign": {"agree": 2, "disagree": 0}, "on_each_pair's_order": {"agree": 0, "disagree": 0, "too_close_to_tell": 1}}, "HSE06 against r²SCAN": {"on_each_member's_sign": {"agree": 2, "disagree": 0}, "on_each_pair's_order": {"agree": 0, "disagree": 0, "too_close_to_tell": 1}, "mean_difference": 0.135, "mean_absolute_difference_as_percent_of_the_mean_size": 0.0, "mean_absolute_difference_in_changes_between_members_as_percent_of_their_mean_size": null}, "PBEsol against r²SCAN": {"on_each_member's_sign": {"agree": 2, "disagree": 0}, "on_each_pair's_order": {"agree": 0, "disagree": 0, "too_close_to_tell": 1}, "mean_difference": -0.04, "mean_absolute_difference_as_percent_of_the_mean_size": 0.0, "mean_absolute_difference_in_changes_between_members_as_percent_of_their_mean_size": null}}}, {"quantity": "shift from free aniline's C bonded to N and 2 C, in eV", "methods_and_checks": ["Plane-wave PAW DFT in VASP 6.6.1, as the difference of total energies with and without a core hole, corrected on a surface for the hole's periodic images. Each functional takes the same structure, which r²SCAN+rVV10 in our DFT code relaxed, mostly from a learned potential's proposal. Each element's binding energies are tied to one measured line, so the functionals' agreement on their size shows little, and it's their changes between members that test them. The runs have a frozen core, and on our test molecules r²SCAN's 2p shifts of Al, Si, P and S were on average 6 to 7% larger than all-electron PySCF's, by up to 0.6 eV, and some metals' were off by as large a share or more. A small shift whose initial- and final-state parts nearly cancel can be off by a larger one. A member with unlike atoms of an element gives the sort that its note names. Unless the quantity names an element, that atom can be of another element from one member to the next, as the one that binds comes first. Outside metals each face has its own zero, its vacuum level, so a change of binding energy between faces includes that of their potentials, and spectra wouldn't show it as it stands. Members can differ in their site and coverage, and their own records have the known errors."], "members": [{"member": "fluorinated wurtzite ZnO(10-10), with 11.9 F per nm²", "note": "1s of C in aniline, bonded to 2 C and N; counted from free aniline's C bonded to N and 2 C; its sort is unchecked against measurements", "r²SCAN": 0.87, "HSE06": 0.96, "PBEsol": 0.75}, {"member": "fluorinated monoclinic HfO₂(-111), with 18.3 F per nm²", "note": "1s of C in aniline, bonded to 2 C and N; counted from free aniline's C bonded to N and 2 C; its sort is unchecked against measurements", "r²SCAN": 0.81, "HSE06": 0.84, "PBEsol": 0.72}], "agreement": {"margin": 0.1, "all methods": {"on_each_member's_sign": {"agree": 2, "disagree": 0}, "on_each_pair's_order": {"agree": 0, "disagree": 0, "too_close_to_tell": 1}}, "HSE06 against r²SCAN": {"on_each_member's_sign": {"agree": 2, "disagree": 0}, "on_each_pair's_order": {"agree": 0, "disagree": 0, "too_close_to_tell": 1}, "mean_difference": 0.06, "mean_absolute_difference_as_percent_of_the_mean_size": 7.1, "mean_absolute_difference_in_changes_between_members_as_percent_of_their_mean_size": null}, "PBEsol against r²SCAN": {"on_each_member's_sign": {"agree": 2, "disagree": 0}, "on_each_pair's_order": {"agree": 0, "disagree": 0, "too_close_to_tell": 1}, "mean_difference": -0.105, "mean_absolute_difference_as_percent_of_the_mean_size": 12.5, "mean_absolute_difference_in_changes_between_members_as_percent_of_their_mean_size": null}}}, {"quantity": "shift from free aniline's C bonded to H and 2 C, in eV", "methods_and_checks": ["Plane-wave PAW DFT in VASP 6.6.1, as the difference of total energies with and without a core hole, corrected on a surface for the hole's periodic images. Each functional takes the same structure, which r²SCAN+rVV10 in our DFT code relaxed, mostly from a learned potential's proposal. Each element's binding energies are tied to one measured line, so the functionals' agreement on their size shows little, and it's their changes between members that test them. The runs have a frozen core, and on our test molecules r²SCAN's 2p shifts of Al, Si, P and S were on average 6 to 7% larger than all-electron PySCF's, by up to 0.6 eV, and some metals' were off by as large a share or more. A small shift whose initial- and final-state parts nearly cancel can be off by a larger one. A member with unlike atoms of an element gives the sort that its note names. Unless the quantity names an element, that atom can be of another element from one member to the next, as the one that binds comes first. Outside metals each face has its own zero, its vacuum level, so a change of binding energy between faces includes that of their potentials, and spectra wouldn't show it as it stands. Members can differ in their site and coverage, and their own records have the known errors."], "members": [{"member": "fluorinated wurtzite ZnO(10-10), with 11.9 F per nm²", "note": "1s of C in aniline, bonded to H and 2 C; counted from free aniline's C bonded to H and 2 C (the one at 289.86 eV in r²SCAN, 1.39 and 1.40 Å from its heavy neighbours); its sort is unchecked against measurements. Of its like atoms that share a line, only the one with the hole gives the shift. They differ in the gas, so a step to another member can include a change of atom.", "r²SCAN": 0.93, "HSE06": 1.03, "PBEsol": 0.78}, {"member": "fluorinated monoclinic HfO₂(-111), with 18.3 F per nm²", "note": "1s of C in aniline, bonded to H and 2 C; counted from free aniline's C bonded to H and 2 C (the one at 289.86 eV in r²SCAN, 1.39 and 1.40 Å from its heavy neighbours); its sort is unchecked against measurements. Of its like atoms that share a line, only the one with the hole gives the shift. They differ in the gas, so a step to another member can include a change of atom.", "r²SCAN": 0.9, "HSE06": 0.95, "PBEsol": 0.8}], "agreement": {"margin": 0.1, "all methods": {"on_each_member's_sign": {"agree": 2, "disagree": 0}, "on_each_pair's_order": {"agree": 0, "disagree": 0, "too_close_to_tell": 1}}, "HSE06 against r²SCAN": {"on_each_member's_sign": {"agree": 2, "disagree": 0}, "on_each_pair's_order": {"agree": 0, "disagree": 0, "too_close_to_tell": 1}, "mean_difference": 0.075, "mean_absolute_difference_as_percent_of_the_mean_size": 8.2, "mean_absolute_difference_in_changes_between_members_as_percent_of_their_mean_size": null}, "PBEsol against r²SCAN": {"on_each_member's_sign": {"agree": 2, "disagree": 0}, "on_each_pair's_order": {"agree": 0, "disagree": 0, "too_close_to_tell": 1}, "mean_difference": -0.125, "mean_absolute_difference_as_percent_of_the_mean_size": 13.7, "mean_absolute_difference_in_changes_between_members_as_percent_of_their_mean_size": null}}}, {"quantity": "shift from the substrate's own line, of a surface atom that the species has changed, in eV", "methods_and_checks": ["Plane-wave PAW DFT in VASP 6.6.1, as the difference of total energies with and without a core hole, corrected on a surface for the hole's periodic images. Each functional takes the same structure, which r²SCAN+rVV10 in our DFT code relaxed, mostly from a learned potential's proposal. Each element's binding energies are tied to one measured line, so the functionals' agreement on their size shows little, and it's their changes between members that test them. The runs have a frozen core, and on our test molecules r²SCAN's 2p shifts of Al, Si, P and S were on average 6 to 7% larger than all-electron PySCF's, by up to 0.6 eV, and some metals' were off by as large a share or more. A small shift whose initial- and final-state parts nearly cancel can be off by a larger one. A member with unlike atoms of an element gives the sort that its note names. Unless the quantity names an element, that atom can be of another element from one member to the next, as the one that binds comes first. Outside metals each face has its own zero, its vacuum level, so a change of binding energy between faces includes that of their potentials, and spectra wouldn't show it as it stands. Members can differ in their site and coverage, and their own records have the known errors."], "members": [{"member": "fluorinated wurtzite ZnO(10-10), with 11.9 F per nm²", "note": "2p3/2 of surface Zn bonded to 2 F and O, and to N of the species; its sort is unchecked against measurements", "r²SCAN": 0.74, "HSE06": 0.76, "PBEsol": 0.73}, {"member": "fluorinated monoclinic HfO₂(-111), with 18.3 F per nm²", "note": "4f7/2 of surface Hf bonded to 3 O and 3 F, and to N of the species; its own record has a doubt; its sort is unchecked against measurements. Its energy was slow to settle, probably as electrons drifted into a level that the hole pulls down, so every functional's value may include some or all of that transfer.", "HSE06": 0.66, "PBEsol": 0.59}]}]}